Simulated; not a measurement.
{"material": "amorphous In₄₉Ge₂₉Zn₁₄Sn₈ oxide", "family": "amorphous oxide semiconductors", "design": {"base": "In", "second": "Sn", "second_percent": 8, "third": "Ge", "third_percent": 29, "fourth": "Zn", "fourth_percent": 14}, "nominal_atomic_percent": {"Ge": 11.09, "In": 18.74, "O": 61.76, "Sn": 3.06, "Zn": 5.35}, "method": "One cell of this glass, which learned potentials quenched from the melt and DFT then relaxed. One cell's values scatter about the glass's. Springs kept the hot anions from pairing. So fast a quench leaves more disorder than a real glass has, and the composition may really crystallise or unmix. VASP then calculated the cells in r²SCAN+rVV10 at one k-point, without spin. A cell counts as relaxed if no force is over 0.15 eV/Å. A learned potential proposes how the ions follow a strain or a field, and directions in which it slides are pinned. That can leave one cell's modulus a fifth too high. The moduli are Voigt's averages, an upper bound. Neighbours are counted within 1.32 times the cation's usual distance to its three nearest anions, and their means are over the cations. The mean bond length averages each kind of bond's median. The formation energy is from the elements' crystals and molecules, whose runs had their own cutoff and k-meshes, with no correction. The electrons' responses are plain r²SCAN's. ε∞ is from our DFT code, by perturbation theory on a 3×3×3 mesh, with the cells as VASP had relaxed them. The ions' part of κ is VASP's, with Born charges from a finite field at one k-point. The spectrum is VASP's, of independent electrons on a 3×3×3 mesh, with the empty bands raised by HSE06's shift. Tauc's line is fitted where α is 30,000 to 200,000 per cm, and no gap is given where it ends well below the cells' lowest transitions. The index is at 633 nm, from our DFT code's ε∞, with that spectrum's dispersion.", "check_against_measurements": {"summary": "Against measurements on dense films and bulk glasses of oxides and oxynitrides, this method's mean error, and its root-mean-square error in a change, were: density 1% low and 5% (45 cases); Young's modulus 18% low and 21% (29 cases); index 1% high and 3% (34 cases); dielectric constant κ 3% low and 37% (76 cases); Tauc gap 13% low and 23% (31 cases, and 1 with no value). Over amorphous materials of all sorts, they were 1% high and 2% for 50 bond lengths, and 1% high and 13% for 53 coordination numbers. No formation energy or thermal conductivity was compared. Those cases had ε∞ from VASP's finite field at one k-point, so the index and κ with our DFT code's ε∞ haven't been compared with measurements.", "properties": {"density": {"bar": "met", "least_change_taken_as_resolved": "12%"}, "Young's modulus": {"bar": "missed, with an error in a change of 21% (23% among films), against a bar of 11% and 64% for predicting no change", "least_change_taken_as_resolved": "26%"}, "refractive index": {"bar": "missed, with an error in a change of 4.1% among films, against a bar of 3.5% and 19% for predicting no change", "least_change_taken_as_resolved": "7%"}, "dielectric constant κ": {"bar": "missed, with an error in a change of 37% (45% among films), against a bar of 15% and 90% for predicting no change", "least_change_taken_as_resolved": "57%"}, "mean bond length": {"bar": "missed, with an error in a change of 2.7% among films, against a bar of 2% and 22% for predicting no change", "least_change_taken_as_resolved": "4%"}, "mean coordination number": {"bar": "missed, with an error in a change of 13% (15% among films), against a bar of 10% and 69% for predicting no change", "least_change_taken_as_resolved": "17%"}}}, "atoms_in_the_cell": {"Ge": 11, "In": 18, "O": 60, "Sn": 3, "Zn": 5}, "density_g_per_cm3": 6.255, "youngs_modulus_gpa": 91.87, "mean_coordination": 5.324, "mean_bond_length_angstrom": 2.052, "formation_energy_ev_per_atom": -1.763, "static_dielectric_constant": 19.122, "refractive_index": 2.087, "bulk_modulus_gpa": 87.229, "shear_modulus_gpa": 34.682, "electronic_dielectric_constant": 4.16, "hse06_gap_between_levels_at_gamma_ev": 2.612, "failures": [], "structure_from_the_learned_potential": {"cubic_cell_side_angstrom": 10.642, "positions_angstrom": {"Ge": [[1.806, 9.327, 9.035], [0.737, 0.094, 2.716], [8.202, 7.69, 8.48], [9.763, 5.26, 1.465], [1.658, 6.112, 5.284], [3.186, 3.998, 10.42], [3.571, 8.164, 0.367], [10.517, 2.986, 7.027], [3.037, 1.256, 8.065], [7.219, 10.484, 4.145], [6.517, 4.497, 4.617]], "In": [[0.614, 1.531, 10.18], [8.023, 7.452, 2.783], [4.094, 4.083, 6.621], [0.541, 5.947, 9.306], [7.017, 2.211, 6.548], [9.467, 2.524, 3.939], [1.737, 3.774, 2.47], [6.242, 7.416, 5.439], [5.647, 2.085, 10.041], [4.192, 6.046, 2.775], [4.005, 9.401, 3.185], [4.96, 2.32, 3.225], [9.086, 5.581, 5.994], [0.992, 7.463, 2.297], [5.81, 9.601, 8.559], [3.462, 7.216, 7.472], [1.331, 9.216, 5.714], [8.295, 0.543, 0.886]], "O": [[3.906, 8.571, 9.215], [4.494, 9.555, 1.025], [5.052, 4.203, 10.467], [7.6, 8.807, 4.383], [0.545, 9.165, 3.474], [8.001, 5.645, 1.428], [8.428, 0.724, 3.223], [3.718, 2.7, 9.035], [5.114, 5.536, 5.276], [9.677, 7.329, 9.212], [2.006, 5.706, 3.613], [1.551, 7.758, 8.14], [1.856, 8.574, 0.075], [7.824, 7.017, 6.914], [3.014, 7.754, 2.146], [3.059, 2.188, 6.531], [5.306, 7.724, 3.485], [6.871, 2.712, 8.495], [3.152, 10.332, 4.895], [10.187, 9.915, 6.204], [9.85, 4.353, 7.94], [1.973, 2.775, 0.513], [4.803, 0.656, 7.839], [5.11, 8.592, 6.747], [8.017, 9.492, 8.183], [2.422, 5.142, 9.328], [7.593, 5.319, 9.278], [7.548, 3.251, 3.639], [0.943, 2.034, 8.049], [9.88, 6.556, 2.868], [4.694, 1.949, 1.23], [7.573, 4.176, 6.097], [9.167, 1.788, 6.751], [4.86, 6.899, 0.543], [2.348, 5.201, 6.586], [6.663, 7.782, 9.457], [7.54, 2.623, 0.554], [3.045, 2.876, 3.742], [3.106, 4.859, 1.389], [5.622, 0.233, 3.412], [6.544, 0.116, 10.238], [4.812, 5.718, 7.929], [0.2, 10.112, 9.28], [9.232, 1.488, 9.501], [10.425, 0.62, 1.318], [7.566, 6.031, 4.358], [10.31, 3.858, 2.513], [9.959, 4.202, 10.565], [6.75, 0.313, 5.805], [2.43, 0.109, 2.301], [0.082, 6.729, 5.658], [0.536, 6.138, 0.782], [5.553, 4.445, 2.949], [2.642, 7.623, 5.455], [7.952, 9.11, 1.48], [10.561, 3.695, 5.42], [0.578, 1.337, 3.966], [2.317, 10.227, 7.465], [2.539, 0.432, 9.711], [5.458, 2.963, 5.288]], "Sn": [[8.444, 3.528, 9.484], [5.772, 5.877, 9.658], [9.581, 0.068, 7.863]], "Zn": [[2.348, 1.521, 4.867], [7.079, 3.991, 1.803], [3.395, 0.685, 0.774], [6.298, 8.99, 0.654], [4.698, 10.439, 6.042]]}}, "structure_relaxed_by_dft": {"cubic_cell_side_angstrom": 10.618, "positions_angstrom": {"Ge": [[1.793, 9.306, 9.016], [0.719, 0.093, 2.715], [8.187, 7.664, 8.467], [9.737, 5.233, 1.458], [1.656, 6.087, 5.274], [3.194, 3.99, 10.404], [3.551, 8.135, 0.378], [10.533, 3.01, 7.003], [3.006, 1.262, 8.046], [7.215, 10.448, 4.141], [6.491, 4.487, 4.605]], "In": [[0.6, 1.54, 10.165], [7.986, 7.425, 2.768], [4.079, 4.071, 6.619], [0.559, 5.947, 9.269], [7.02, 2.213, 6.521], [9.434, 2.524, 3.954], [1.729, 3.756, 2.471], [6.224, 7.404, 5.43], [5.638, 2.066, 10.006], [4.183, 6.029, 2.787], [3.994, 9.377, 3.18], [4.96, 2.304, 3.221], [9.071, 5.591, 5.955], [0.977, 7.449, 2.27], [5.793, 9.581, 8.537], [3.465, 7.202, 7.46], [1.317, 9.169, 5.704], [8.264, 0.539, 0.893]], "O": [[3.885, 8.549, 9.201], [4.47, 9.537, 1.03], [5.071, 4.188, 10.454], [7.609, 8.773, 4.388], [0.534, 9.135, 3.475], [7.968, 5.635, 1.402], [8.413, 0.725, 3.211], [3.711, 2.706, 9.016], [5.076, 5.534, 5.252], [9.662, 7.323, 9.215], [1.998, 5.676, 3.605], [1.54, 7.732, 8.112], [1.831, 8.542, 0.085], [7.808, 7.005, 6.894], [3.001, 7.731, 2.156], [3.047, 2.19, 6.504], [5.322, 7.71, 3.462], [6.862, 2.7, 8.466], [3.137, 10.296, 4.883], [10.158, 9.908, 6.175], [9.849, 4.371, 7.92], [1.972, 2.762, 0.518], [4.782, 0.662, 7.833], [5.095, 8.581, 6.736], [7.989, 9.47, 8.152], [2.451, 5.164, 9.321], [7.591, 5.315, 9.244], [7.521, 3.232, 3.632], [0.975, 2.058, 8.047], [9.851, 6.533, 2.861], [4.696, 1.942, 1.227], [7.567, 4.177, 6.084], [9.181, 1.81, 6.707], [4.865, 6.887, 0.559], [2.319, 5.17, 6.593], [6.645, 7.764, 9.44], [7.525, 2.604, 0.546], [3.047, 2.859, 3.728], [3.105, 4.848, 1.394], [5.611, 0.222, 3.418], [6.529, 0.105, 10.218], [4.823, 5.703, 7.903], [0.18, 10.088, 9.254], [9.209, 1.495, 9.452], [10.389, 0.616, 1.31], [7.547, 6.013, 4.342], [10.277, 3.837, 2.514], [9.943, 4.156, 10.548], [6.747, 0.309, 5.804], [2.412, 0.102, 2.293], [0.092, 6.749, 5.647], [0.541, 6.104, 0.769], [5.537, 4.43, 2.939], [2.653, 7.594, 5.442], [7.932, 9.085, 1.478], [10.569, 3.72, 5.392], [0.567, 1.344, 3.961], [2.295, 10.202, 7.438], [2.519, 0.426, 9.689], [5.442, 2.957, 5.29]], "Sn": [[8.429, 3.52, 9.451], [5.769, 5.862, 9.644], [9.541, 0.076, 7.834]], "Zn": [[2.334, 1.513, 4.853], [7.043, 3.978, 1.779], [3.371, 0.705, 0.774], [6.269, 8.947, 0.656], [4.681, 10.438, 6.025]]}}, "run_times": ["r²SCAN response to a field in our DFT code, 4 runs (97 to 104 atoms): 28 to 37 s each on one H100."]}